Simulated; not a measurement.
{"formula": "Cr5B3", "space_group": "I4/mcm", "property": "barrier to an atom's migration", "of": {"atom": "Cr", "mechanism": "vacancy", "path": "the easiest"}, "method": {"name": "r²SCAN in a supercell, on paths from nudged elastic bands in the learned potential PET-MAD", "program": "The DFT code, with UPET 0.3.1 and ASE 3.30 for the paths"}, "notes": ["The barrier is the least energy, above the lowest form of one isolated vacancy, at which the hops that were found join into an endless path. The energy to make the vacancy, its binding to other defects, and zero-point motion are left out.", "The supercell has 64 atoms and repeats every 7.7 Å, with the crystal's lattice held. The vacancy is neutral, since the crystal is a metal.", "The potential's own figures and the size corrections come from structures that the learned potential PET-MAD relaxed and DFT didn't. The potential was trained on r²SCAN.", "Each energy has its own size correction, for the strain between the defect and its periodic copies, which the potential finds in a cell of 256 atoms.", "An element's sites are numbered in the order in which the structure lists them.", "The search follows a limited number of forms and hops, and can miss a lower path.", "Fixed settings of the search for hops, unless a run says otherwise: BFGS relaxes the defect's forms to 0.015 eV/Å or for 150 steps, whichever comes first. Each hop is first relaxed halfway along, in up to 5 of the roomiest ways past the atoms in between. Only hops that may bear on a barrier, and a few more, get a band, by one of those ways. Another way gets one only if its middle lies below that band's top, so a lower way can be missed. A band starts with 5 to 9 images between its ends, and has springs of 1 eV/Å² and the improved tangent. FIRE moves it to 0.3 eV/Å or for 25 steps, and then, with its top image climbing and looser limits for the others, to 0.04 eV/Å or for 80 steps. A band that passes a resting place is split there. A top image that hasn't settled is then moved on its own, by BFGS. A hop is given up if its ends relax to other places, if over 0.12 eV/Å is left on its top image, or if an atom jumps over 2.2 Å between images. In a larger cell BFGS relaxes each form and saddle to 0.01 eV/Å or for 110 steps, with a saddle kept from moving along its band. Any band still running 120 minutes into the search is stopped, and so is any relaxation at 180 minutes.", "Fixed settings of DFT's correction of a hop: it takes up to 10 quasi-Newton steps, which start from the potential's force constants and move no atom over 0.2 Å. They end once the next is predicted to change the energy by under 0.02 eV, or 0.06 after the last that is allowed, and that change is added. A saddle whose first forces reach 0.15 eV/Å (rms) is also tested by a step off it, if any step is left.", "The remaining notes are on the crystal's structure and ground state.", "r²SCAN puts the magnetic metals Cr, Fe and Co too low in energy beside many of their compounds, so one that has been made can seem unstable, most of all where that element is among its competing phases."], "structure": {"cell": {"a": 5.41, "c": 9.862}, "sites": [["Cr", "4c", 0, 0, 0], ["Cr", "16l", 0.1714, 0.6714, 0.1459], ["B", "4a", 0, 0, 0.25], ["B", "8h", 0.3819, 0.8819, 0]], "relaxed_in": "r²SCAN", "starting_structure": "a calculated one from the Materials Project"}, "values": {"barrier_eV": 2.44, "path_crosses_the_crystal": "in all three directions", "hops_calculated_in_DFT": [{"between": "Cr1 and Cr2", "length_Å": 2.47, "saddle_above_the_lowest_form_eV": 2.44}], "neighbours_of_the_moving_atom": {"at_the_limiting_saddle": "3 B at 2.00 to 2.07 Å and 3 Cr at 2.30 to 2.55 Å", "nearest_other_atom_there": "B at 2.68 Å", "nearest_B_there_had_they_not_moved": "1.89 Å", "nearest_B_when_it_is_on_its_lattice_site": "5 at 2.15 to 2.25 Å"}, "size_correction_in_the_barrier_eV": -0.01, "by_the_learned_potential_alone": {"barrier_eV": 2.31, "energies_along_the_limiting_hop_without_size_correction_eV": [0.0, 0.67, 1.76, 2.21, 2.32, 1.42, 0.74], "limiting_hop_bows_by_Å": 0.1}}, "ground_state": {"method": "r²SCAN", "program": "dft", "energy_above_hull_meV_per_atom": 39, "magnetic_order": "none"}, "notes_on_the_results": {"notes": ["As the potential relaxes it, without DFT, the vacancy is lowest at Cr1. It is 0.73 eV higher at Cr2.", "The path that was followed crosses the crystal in the ab plane. With other hops, which only the potential followed here and puts no higher than the limiting one, a path crosses the crystal in all three directions.", "On the potential's vacancy and saddle, r²SCAN found forces of 0.13 eV/Å (rms). Relaxing them in r²SCAN moved atoms by up to 0.05 Å. That took 1 step for the vacancy and 1 step for the saddle.", "Of 6 candidate hops, the potential has a finished band for 3. With no correction for the cell's size, it has the limiting hop's top at 2.32 eV. The lowest hops that this calculation left to the potential are one from Cr2 to Cr2, of 2.38 Å, with its top at 2.29 eV; one from Cr2 to Cr2, of 2.62 Å along ⟨110⟩, at 2.99 eV. Those with no finished band include one from Cr2 to Cr2, of 2.77 Å in the bc plane, whose roughly relaxed middle lies at 3.70 eV.", "Joining hops into one network in all three directions takes 2.44 eV, by a calculation that rests partly on structures which only the potential relaxed.", "In the supercell the potential has 2.32 eV for the saddle that limits its own easiest path, and on the same structures, with no atom moved, a second potential, PET-OMat, has 2.46 eV."]}, "run_times": {"this_property": ["The learned potential PET-MAD, relaxations and nudged elastic bands for a vacancy's hops, then single points of the smaller cell in PET-OMat (63 atoms, at least 3 paths, minima and saddles relaxed again with 255 atoms): 2.1 min on 16 vCPUs (AMD EPYC).", "The learned potential PET-MAD, finite-difference Hessian to precondition DFT's steps, 2 runs (63 atoms): 70 to 74 s each on 4 vCPUs.", "r²SCAN single point, 5 runs (63 atoms, 96 k-points): 30 s to 3.1 min each on 16 vCPUs (AMD EPYC), summing to 10 min.", "Together these used 3.4 vCPU-hours."]}}